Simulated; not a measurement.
{"formula": "Na4GeO4", "space_group": "P-1", "property": "point defect", "of": {"defect": "F on O's site", "site": ["O", "2i", 0.2042, 0.9741, 0.6239]}, "method": {"name": "r²SCAN supercell at one k-point, searched from several starting structures in PBEsol, corrected for its size, and set against HSE06's band edges", "program": "VASP 6.6.1, with our DFT code for the band edges and the permittivity, and pydefect 0.10.1 for the correction", "known_error": "Twenty donors' levels were 0.15 eV from measured ones on average, but the seven deeper than 0.1 eV were 0.4 off and the worst 1.4; formation energies were 0.5 eV off for Schottky and Frenkel pairs, nearly all in halides, and a like calculation of neutral oxygen vacancies was 0.8 eV off."}, "notes": ["The remaining notes are on the crystal's structure and ground state.", "The gap in r²SCAN is typically 20 to 30% too narrow, by our tests."], "caution": "Some of these results are doubtful; see the notes after them.", "structure": {"cell": {"a": 5.664, "b": 5.673, "c": 8.563, "alpha": 81.3, "beta": 71.41, "gamma": 68.08}, "sites": [["Na", "2i", 0.0197, 0.2661, 0.4353], ["Na", "2i", 0.1065, 0.7288, 0.1792], ["Na", "2i", 0.2593, 0.2432, 0.013], ["Na", "2i", 0.4483, 0.2399, 0.6038], ["Ge", "2i", 0.343, 0.721, 0.755], ["O", "2i", 0.1401, 0.5305, 0.8047], ["O", "2i", 0.2042, 0.9741, 0.6239], ["O", "2i", 0.3373, 0.4702, 0.3613], ["O", "2i", 0.3518, 0.846, 0.9273]], "relaxed_in": "r²SCAN", "starting_structure": "a calculated one from the Materials Project"}, "values": {"host_band_gap_eV": 4.66, "stable_charges": null, "transition_levels": [{"charges": "+1/0", "above_valence_band_eV": null, "below_conduction_band_eV": null}, {"charges": "0/-1", "above_valence_band_eV": null, "below_conduction_band_eV": null}], "formation_energy_with_fermi_level_at_valence_band_top_eV": {"+1": -1.83, "0": null, "-1": 5.42}, "formation_energy_with_fermi_level_in_mid_gap_eV": null, "growth_for_these_energies": {"favours_the_defect": "most", "chemical_potentials_from_elements_at_0_K_eV": {"F": -4.95, "O": -3.26}, "in_equilibrium_with": ["elemental Ge", "solid NaF from the Materials Project"]}, "unpaired_electrons": {"+1": 0, "0": 1, "-1": 0}}, "ground_state": {"method": "r²SCAN", "program": "our DFT code", "energy_above_hull_meV_per_atom": 0, "magnetic_order": "none"}, "notes_on_the_results": {"notes": ["Charges from +1 to −1 were calculated, in a supercell of 72 atoms whose images lie 10.6 Å apart. There, at one mean-value k-point, away from Γ, VASP relaxed eleven defect structures with PBEsol, and then, with r²SCAN, the best at each charge that the defect held. A relaxation stops, often at its first step in the second functional, once it is predicted to gain under 4 meV more in the first or 8 meV in the second, and that gain is counted. One that runs out of steps may have up to 50 meV left. The size correction (after Kumagai and Oba) uses a static permittivity of 5.8 to 7.2 by axis. Of three sites it is on the one that is lowest at a charge of +1, by 0.03 and 0.04 eV in PBEsol. Its other charges were started only there, and on another site its levels may differ. Of the four sites that O has, only three were calculated.", "Aligned by the mean electrostatic potential, HSE06's valence-band top lies 0.80 eV below r²SCAN's, and its conduction-band bottom 0.26 eV above r²SCAN's, whose gap is 3.60 eV with the supercell's settings. Unless it is said below, a deep level stays put while those edges move, so its depth changes by that edge's shift.", "The charges' crossing (+1/−1) lies 3.63 eV above the valence-band top.", "At a charge of +1, it has 1 Ge at 1.96 Å and 5 Na at 2.44 to 2.48 Å, where O had 1 Ge at 1.78 Å and 5 Na at 2.33 to 2.37 Å. At a charge of −1, it has 5 Na at 2.11 to 2.45 Å, where O had 1 Ge at 1.78 Å and 5 Na at 2.33 to 2.37 Å (of which 3 Na are now 3.12 to 4.79 Å away and 1 Ge is now 3.38 Å away), and lies 2.7 Å off the site. At a charge of 0 the defect has the localised electron. 35% of its orbital is on one Ge, with 47% in all on three O and 10% on one F nearby. The Ge's 3 bonds to O, of 1.74 Å, lengthen by 0.06 Å, and its bond to F, of 1.96 Å, lengthens by 0.53 Å. A bond breaks between one F and one Ge, which part from 1.96 to 2.49 Å.", "The following capture's numbers are only for information, and aren't settled, since the energy of one of its two charges isn't. At a charge of 0 the defect can capture a hole from the valence-band top, which frees 2.99 eV. The atoms then move, by 4.2 amu^½ Å in mass-weighted distance, and give 2.09 eV to phonons, so the emission peaks at 0.89 eV. Of that relaxation, 0.42 eV is the correction for the cell's size, mostly for the ions' polarisation beyond it. The motion and its forces are only those within the cell. By the forces that set off that motion, the phonons' mean energy is 45 meV, and so the Huang–Rhys factor is 47. That makes the band 0.72 eV wide at half its height in the cold, and 0.86 eV at 300 K. The two states' parabolas cross 0.09 eV up, which is the classical barrier to capture without light. Any error in HSE06's gap passes into these energies.", "At a charge of +1 at least one starting structure didn't settle, or rearranged the whole cell, and is left out.", "At a charge of 0 the electron is loosely trapped. In our tests such ones came out up to 1.1 eV deeper than in HSE06, so that charge's energy and levels aren't settled. That charge may be the lowest in mid-gap, so the energy there isn't settled.", "These numbers aren't settled, and are only for information. The charges that came out stable are +1, 0 and −1. With the Fermi level at the valence-band top, the formation energy came out at 1.15 eV at a charge of 0. A localised carrier's energy is from an orbital of the distorted cell without it, and moves with its band edge from r²SCAN to HSE06. Counted from the valence-band top, the runs put the level (+1/0) at 2.98 eV and the level (0/−1) at 4.27 eV. In mid-gap the formation energy came out at 0.50 eV.", "F₂ and O₂ are taken as no richer than at 1000 K and 1 bar, and all else is at 0 K. With the Fermi level less than 1.83 eV above the valence-band top its energy is below zero, so it would form until it had pushed the Fermi level back.", "At a charge of −1 it has moved so far that it is really an interstitial beside a vacancy. Only the nearest neighbours are listed, so longer bonds may be left out. HSE06 often makes so wide a gap too narrow, by a few tenths of an eV or, in the widest, by over 2 eV, so levels may lie further from one edge or both than is given, and one just inside the true gap may be missed. The edges' error also passes into the formation energies of charged states, and of those with a shallow or localised carrier."]}, "run_times": {"this_property": ["Our DFT code, r²SCAN single point (18 atoms, 48 k-points): 15 s on 4 vCPUs (AMD EPYC).", "Our DFT code, HSE06 single point with band energies (18 atoms, 24 k-points, bands at 2 k-points): 78 s on 16 vCPUs (AMD EPYC).", "Our DFT code, r²SCAN single point with band energies (18 atoms, 75 k-points, bands at 4 k-points): 7 s on 16 vCPUs (AMD EPYC).", "Our DFT code, r²SCAN DFPT Γ-point phonons, permittivity and Born charges with their ground state (18 atoms, 48 k-points, further k-points of its own for the field's response): 52 s on 16 vCPUs (AMD EPYC).", "pydefect, finite-size charge corrections, 14 runs: 2 to 3 s each on 4 vCPUs (Intel Xeon), summing to 34 s.", "Its runs, timed or not, include those on the perfect crystal, and any on an element, but not those behind its hull of competing phases."]}}